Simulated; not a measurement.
{"material": "AuCu on H-terminated diamond(110)", "family": "contacts to diamond", "design": {"semiconductor": "diamond", "face": "(110)", "contact": "AuCu", "termination": "H"}, "name": "AuCu on H-terminated diamond(110)", "semiconductor": "diamond", "semiconductor_face": "(110)", "contact": "AuCu", "contact_structure": "relaxed from COD 9004223", "contact_space_group": "P4/mmm", "spin": "none, so any magnetic order is left out", "terminating_element": "H", "segregated_element": null, "method": "Periodic cells of alternating semiconductor and contact, each with two interfaces and its own orientation of the contact, which takes the strain. The learned potential PET-MAD chose each cell's endings and arrangement. Our DFT code then relaxed all but the semiconductor's middle in r²SCAN (PAW, 480 eV). A barrier joins r²SCAN's Fermi level to the bulk's HSE06 band edges through the electrostatic potential in that middle, with spin–orbit coupling in the valence edge. It and the interface energy are means of the cell's two interfaces. The interface energy is against the bulk semiconductor and the strained contact, whose strain energy is the learned potential's, at the chemical potentials given, which are in the middle of any range that is left free, and against the pure element for any added atoms. That with no reservoir has each cell at the potentials that favour it least, of those that the two crystals allow. A relaxation has settled once its forces are under 0.12 eV/Å and the next step promises under 0.03 eV, or once they are under 0.35 eV/Å and two steps have gained under 0.03 eV.", "check_against_measurements": {"summary": "This method failed its comparison with measurements on such contacts. Against published hole barriers of 38 contacts on bare or terminated diamond, it was 0.62 eV off (root mean square), and 0.31 eV too high on average. The difference between two contacts or terminations was 0.66 eV off, which ties with the 0.67 eV of predicting none. Compounds and interface energies are unchecked. That comparison came before terminated faces were made to keep their order, and a rerun of most of those cases was no better. The calculated gap is 5.30 eV, against a measured 5.47 (as quoted by Baumann and Nemanich, Journal of Applied Physics 83, 2072, 1998). So these values are this method's, and aren't known to be a real contact's.", "properties": {}}, "notes": ["the interface energy includes the added atoms' binding, against their own gas or crystal, so it can be negative", "every interface is clean and at 0 K; the search lets the outer 3 to 4 Å of each crystal mix, which for a reactive metal can take up most or all of the contact, as that may be only 11 Å thick", "the search is short and can miss the lowest arrangement, and the barriers have no image lowering or band bending", "the k-mesh is shifted to leave out the zone's centre, so states at a band's very edge aren't sampled; a negative barrier means that the Fermi level lies in the band, and its size is rough", "VASP supplied the band edges' small steps from the k-mesh to the true extrema, and the spin–orbit shift", "each face has one terminating atom for each of its outer atoms, and the search favoured arrangements that keep that layer on it under the contact"], "caution": "Some of these results are doubtful; see the notes after them.", "electron_barrier_eV": 4.89, "hole_barrier_eV": 0.41, "hse06_band_gap_eV": 5.3, "interface_energy_J_per_m2": 0.06, "interface_energy_with_no_reservoir_J_per_m2": 0.09, "values_are": "means over the cells", "cells_without_a_result": 0, "barrier_standard_error_eV": 0.08, "barrier_standard_error_is": "from the 0.14 eV by which such a contact's cells usually scatter", "chemical_potentials_against_the_elements_eV": {"C": 0.0, "Au": -0.06, "Cu": -0.06}, "cells": [{"contact_face": "(001)", "contact_strains_percent": [6.8, 0.7], "area_angstrom2": 53.8, "formula": "C180H24Au30Cu24", "electron_barrier_eV": 4.9, "hole_barrier_eV": 0.4, "interface_energy_J_per_m2": 0.02, "rough_electron_barriers_at_the_semiconductors_upper_and_lower_faces_from_the_field_in_its_middle_eV": [4.96, 4.83], "k_mesh": [4, 4, 1], "largest_force_eV_per_angstrom": 0.123, "relaxation_settled": true, "thickest_mixed_layer_angstrom": 0.0, "contact_atoms": 54, "contact_atoms_over_3.6_angstrom_from_the_semiconductors": 54, "structure_from_the_learned_potential": {"lattice_angstrom": [[5.035, 3.561, 0.0], [-5.035, 7.121, 0.0], [1.19, -2.742, 38.272]], "species": ["Au", "Au", "Au", "Au", "Au", "Au", "Cu", "Cu", "Cu", "Cu", "Cu", "Cu", "Au", "Au", "Au", "Au", "Au", "Au", "H", "H", "H", "H", "H", "H", "H", "H", "H", "H", "H", "H", "C", "C", "C", "C", "C", "C", "C", "C", "C", "C", "C", "C", "C", "C", "C", "C", "C", "C", "C", "C", "C", "C", "C", "C", "C", "C", "C", "C", "C", "C", "C", "C", "C", "C", "C", "C", "C", "C", "C", "C", "C", "C", "C", "C", "C", "C", "C", "C", "C", "C", "C", "C", "C", "C", "C", "C", "C", "C", "C", "C", "C", "C", "C", "C", "C", "C", "C", "C", "C", "C", "C", "C", "C", "C", "C", "C", "C", "C", "C", "C", "C", "C", "C", "C", "C", "C", "C", "C", "C", "C", "C", "C", "C", "C", "C", "C", "C", "C", "C", "C", "C", "C", "C", "C", "C", "C", "C", "C", "C", "C", "C", "C", "C", "C", "C", "C", "C", "C", "C", "C", "C", "C", "C", "C", "C", "C", "C", "C", "C", "C", "C", "C", "C", "C", "C", "C", "C", "C", "C", "C", "C", "C", "C", "C", "C", "C", "C", "C", "C", "C", "C", "C", "C", "C", "C", "C", "C", "C", "C", "C", "C", "C", "C", "C", "C", "C", "C", "C", "C", "C", "C", "C", "C", "C", "C", "C", "C", "C", "C", "C", "H", "H", "H", "H", "H", "H", "H", "H", "H", "H", "H", "H", "Au", "Au", "Au", "Au", "Au", "Au", "Cu", "Cu", "Cu", "Cu", "Cu", "Cu", "Au", "Au", "Au", "Au", "Au", "Au", "Cu", "Cu", "Cu", "Cu", "Cu", "Cu", "Au", "Au", "Au", "Au", "Au", "Au", "Cu", "Cu", "Cu", "Cu", "Cu", "Cu"], "cartesian_positions_angstrom": [[3.09, 5.758, -16.525], [1.41, 8.133, -16.525], [4.769, 3.384, -16.525], [-1.107, 6.353, -16.518], [0.572, 3.978, -16.516], [2.25, 1.603, -16.517], [0.149, 1.896, -14.863], [-3.209, 6.645, -14.86], [-0.684, 8.435, -14.86], [2.676, 3.68, -14.863], [-1.533, 4.276, -14.863], [0.994, 6.062, -14.864], [2.249, 1.603, -13.304], [0.574, 3.98, -13.313], [-1.102, 6.356, -13.309], [4.77, 3.386, -13.292], [3.091, 5.76, -13.307], [1.413, 8.134, -13.293], [1.257, 1.207, -10.333], [-1.266, 4.766, -10.332], [1.251, 4.773, -10.326], [-0.002, 6.813, -10.332], [-2.519, 6.806, -10.328], [-1.253, 8.328, -10.324], [2.508, 3.25, -10.331], [0.004, 10.373, -10.326], [1.253, 8.325, -10.321], [2.514, 6.801, -10.318], [-0.003, 3.246, -10.326], [3.772, 4.764, -10.321], [1.255, 1.8, -9.413], [-1.265, 5.358, -9.412], [-0.01, 6.22, -9.414], [-1.262, 8.927, -9.408], [-2.524, 6.213, -9.408], [-3.782, 5.357, -9.402], [2.511, 2.658, -9.411], [1.248, 5.365, -9.406], [2.51, 6.208, -9.4], [-0.001, 9.778, -9.408], [-1.265, 1.796, -9.403], [-0.007, 2.65, -9.409], [1.253, 8.008, -8.172], [-0.007, 7.125, -8.181], [-3.78, 8.012, -8.179], [-2.521, 7.126, -8.18], [2.511, 3.565, -8.178], [-2.522, 3.563, -8.175], [-0.001, 0.001, -8.177], [3.774, 4.443, -8.176], [-1.264, 4.45, -8.18], [1.251, 4.448, -8.183], [-0.006, 3.562, -8.181], [-1.263, 8.011, -8.182], [-2.518, 6.233, -6.92], [-3.778, 5.343, -6.914], [-0.002, 2.669, -6.921], [2.512, 2.675, -6.917], [2.515, 6.23, -6.916], [-0.005, 6.233, -6.923], [1.257, 1.779, -6.919], [-0.006, 9.79, -6.919], [-1.262, 5.34, -6.92], [1.254, 5.34, -6.922], [-1.266, 8.902, -6.922], [-1.261, 1.779, -6.922], [1.258, 8.009, -5.659], [-1.257, 4.452, -5.662], [2.514, 3.566, -5.659], [-0.002, 7.122, -5.662], [-0.001, 3.561, -5.663], [-2.519, 7.126, -5.663], [-3.782, 8.006, -5.665], [1.255, 4.453, -5.661], [-2.515, 3.565, -5.661], [3.775, 4.45, -5.663], [-1.26, 8.011, -5.664], [-0.005, -0.002, -5.661], [-3.78, 5.34, -4.402], [1.254, 1.777, -4.406], [2.516, 6.235, -4.404], [-0.007, 6.231, -4.403], [2.511, 2.671, -4.406], [-1.264, 5.34, -4.404], [-1.265, 8.902, -4.406], [1.257, 5.345, -4.402], [-0.002, 2.672, -4.405], [-1.262, 1.782, -4.405], [-2.522, 6.232, -4.406], [-0.005, 9.79, -4.403], [-2.518, 7.121, -3.147], [1.259, 8.011, -3.147], [2.518, 3.561, -3.147], [-3.777, 8.011, -3.147], [0.0, 3.561, -3.147], [3.777, 4.451, -3.147], [0.0, 7.121, -3.147], [-1.259, 4.451, -3.147], [0.0, 0.0, -3.147], [-1.259, 8.011, -3.147], [-2.518, 3.561, -3.147], [1.259, 4.451, -3.147], [-1.259, 8.902, -1.888], [-2.518, 6.231, -1.888], [3.777, 5.341, -1.888], [2.518, 2.67, -1.888], [1.259, 5.341, -1.888], [0.0, 2.67, -1.888], [-3.777, 5.341, -1.888], [0.0, 6.231, -1.888], [1.259, 1.78, -1.888], [0.0, 9.792, -1.888], [-1.259, 5.341, -1.888], [2.518, 6.231, -1.888], [0.0, 0.0, -0.629], [-1.259, 8.011, -0.629], [0.0, 3.561, -0.629], [3.777, 4.451, -0.629], [-2.518, 3.561, -0.629], [1.259, 4.451, -0.629], [-2.518, 7.121, -0.629], [1.259, 8.011, -0.629], [2.518, 3.561, -0.629], [1.259, 0.89, -0.629], [0.0, 7.121, -0.629], [-1.259, 4.451, -0.629], [1.259, 1.78, 0.629], [0.0, 9.792, 0.629], [1.259, 5.341, 0.629], [0.0, 2.67, 0.629], [-1.259, 5.341, 0.629], [2.518, 6.231, 0.629], [-1.259, 8.902, 0.629], [-2.518, 6.231, 0.629], [-1.259, 1.78, 0.629], [2.518, 2.67, 0.629], [-3.777, 5.341, 0.629], [0.0, 6.231, 0.629], [2.518, 3.561, 1.888], [1.259, 0.89, 1.888], [-2.518, 3.561, 1.888], [1.259, 4.451, 1.888], [0.0, 7.121, 1.888], [-1.259, 4.451, 1.888], [0.0, 0.0, 1.888], [-1.259, 8.011, 1.888], [0.0, 3.561, 1.888], [3.777, 4.451, 1.888], [-2.518, 7.121, 1.888], [1.259, 8.011, 1.888], [-1.259, 1.78, 3.147], [2.518, 2.67, 3.147], [-1.259, 5.341, 3.147], [2.518, 6.231, 3.147], [-3.777, 5.341, 3.147], [0.0, 6.231, 3.147], [1.259, 1.78, 3.147], [0.0, 9.792, 3.147], [1.259, 5.341, 3.147], [0.0, 2.67, 3.147], [-1.259, 8.902, 3.147], [-2.518, 6.231, 3.147], [0.004, 0.004, 4.401], [0.003, 3.56, 4.402], [2.521, 3.559, 4.404], [0.002, 7.122, 4.403], [-2.511, 7.125, 4.401], [-1.256, 4.45, 4.402], [-2.515, 3.56, 4.404], [3.778, 4.45, 4.402], [1.262, 4.448, 4.403], [-1.253, 8.014, 4.403], [-3.771, 8.012, 4.403], [1.262, 8.011, 4.405], [0.002, 2.672, 5.663], [2.518, 2.67, 5.665], [0.004, 6.231, 5.662], [0.001, 9.797, 5.662], [-1.258, 1.78, 5.662], [-2.516, 6.234, 5.66], [1.26, 1.778, 5.664], [2.517, 6.232, 5.665], [1.261, 5.338, 5.662], [-3.775, 5.344, 5.661], [-1.257, 5.34, 5.662], [-1.256, 8.902, 5.664], [3.773, 4.446, 6.922], [-0.001, 0.009, 6.924], [-0.002, 3.563, 6.925], [-3.775, 8.007, 6.925], [1.258, 4.444, 6.922], [-2.518, 7.124, 6.923], [2.517, 3.563, 6.927], [0.001, 7.127, 6.921], [-1.259, 4.446, 6.923], [1.259, 8.011, 6.921], [-2.519, 3.566, 6.925], [-1.259, 8.007, 6.925], [-0.003, 9.776, 8.151], [-1.26, 1.796, 8.15], [-0.0, 2.65, 8.152], [-2.516, 6.213, 8.153], [1.263, 1.8, 8.153], [1.264, 5.359, 8.149], [-1.258, 8.918, 8.154], [-1.255, 5.363, 8.146], [0.005, 6.214, 8.147], [-3.778, 5.364, 8.151], [2.522, 2.656, 8.159], [2.521, 6.216, 8.155], [0.005, 3.246, 9.069], [3.772, 4.759, 9.066], [0.004, 10.375, 9.066], [-2.514, 6.809, 9.069], [1.262, 1.202, 9.069], [1.266, 4.762, 9.064], [-1.256, 8.326, 9.073], [2.516, 6.813, 9.07], [0.006, 6.811, 9.063], [-1.255, 4.767, 9.062], [2.516, 3.253, 9.076], [1.259, 8.336, 9.072], [-0.762, 10.139, 12.046], [-3.279, 8.356, 12.038], [0.077, 3.607, 12.038], [2.595, 5.388, 12.053], [0.915, 7.764, 12.05], [-1.602, 5.987, 12.045], [-1.184, 8.061, 13.606], [2.174, 3.307, 13.605], [-3.697, 6.283, 13.605], [-0.336, 1.533, 13.605], [-2.015, 3.908, 13.604], [0.495, 5.682, 13.605], [-1.598, 5.983, 15.266], [0.081, 3.608, 15.266], [0.92, 7.762, 15.259], [-3.276, 8.356, 15.267], [2.599, 5.389, 15.26], [-0.758, 10.137, 15.262], [2.182, 3.315, 16.887], [-1.174, 8.062, 16.886], [0.504, 5.689, 16.886], [-0.342, 1.53, 16.888], [-3.699, 6.276, 16.887], [-2.021, 3.904, 16.886], [2.6, 5.389, 18.512], [-0.757, 10.136, 18.512], [0.922, 7.763, 18.512], [0.083, 3.609, 18.503], [-3.274, 8.356, 18.503], [-1.596, 5.983, 18.503], [2.176, 3.309, 20.129], [-1.181, 8.057, 20.129], [0.497, 5.684, 20.128], [-0.333, 1.535, 20.128], [-3.69, 6.283, 20.129], [-2.011, 3.909, 20.127]]}, "structure_relaxed_in_r2scan": {"lattice_angstrom": [[5.035, 3.561, 0.0], [-5.035, 7.121, 0.0], [1.188, -2.74, 37.825]], "species": ["Au", "Au", "Au", "Au", "Au", "Au", "Cu", "Cu", "Cu", "Cu", "Cu", "Cu", "Au", "Au", "Au", "Au", "Au", "Au", "H", "H", "H", "H", "H", "H", "H", "H", "H", "H", "H", "H", "C", "C", "C", "C", "C", "C", "C", "C", "C", "C", "C", "C", "C", "C", "C", "C", "C", "C", "C", "C", "C", "C", "C", "C", "C", "C", "C", "C", "C", "C", "C", "C", "C", "C", "C", "C", "C", "C", "C", "C", "C", "C", "C", "C", "C", "C", "C", "C", "C", "C", "C", "C", "C", "C", "C", "C", "C", "C", "C", "C", "C", "C", "C", "C", "C", "C", "C", "C", "C", "C", "C", "C", "C", "C", "C", "C", "C", "C", "C", "C", "C", "C", "C", "C", "C", "C", "C", "C", "C", "C", "C", "C", "C", "C", "C", "C", "C", "C", "C", "C", "C", "C", "C", "C", "C", "C", "C", "C", "C", "C", "C", "C", "C", "C", "C", "C", "C", "C", "C", "C", "C", "C", "C", "C", "C", "C", "C", "C", "C", "C", "C", "C", "C", "C", "C", "C", "C", "C", "C", "C", "C", "C", "C", "C", "C", "C", "C", "C", "C", "C", "C", "C", "C", "C", "C", "C", "C", "C", "C", "C", "C", "C", "C", "C", "C", "C", "C", "C", "C", "C", "C", "C", "C", "C", "C", "C", "C", "C", "C", "C", "H", "H", "H", "H", "H", "H", "H", "H", "H", "H", "H", "H", "Au", "Au", "Au", "Au", "Au", "Au", "Cu", "Cu", "Cu", "Cu", "Cu", "Cu", "Au", "Au", "Au", "Au", "Au", "Au", "Cu", "Cu", "Cu", "Cu", "Cu", "Cu", "Au", "Au", "Au", "Au", "Au", "Au", "Cu", "Cu", "Cu", "Cu", "Cu", "Cu"], "cartesian_positions_angstrom": [[3.089, 5.757, -16.236], [1.411, 8.13, -16.237], [4.767, 3.384, -16.237], [-1.107, 6.35, -16.222], [0.571, 3.976, -16.221], [2.249, 1.602, -16.222], [0.144, 1.895, -14.541], [-3.216, 6.638, -14.542], [-0.677, 8.437, -14.542], [2.677, 3.683, -14.541], [-1.534, 4.269, -14.54], [0.998, 6.058, -14.542], [2.25, 1.6, -12.998], [0.572, 3.977, -12.992], [-1.106, 6.353, -12.999], [4.768, 3.385, -12.978], [3.089, 5.756, -12.986], [1.41, 8.128, -12.978], [1.256, 1.213, -10.338], [-1.26, 4.772, -10.337], [1.259, 4.774, -10.338], [-0.005, 6.802, -10.338], [-2.521, 6.798, -10.337], [-1.261, 8.339, -10.339], [2.519, 3.245, -10.335], [-0.002, 10.361, -10.341], [1.256, 8.331, -10.341], [2.516, 6.801, -10.337], [-0.0, 3.235, -10.342], [3.775, 4.768, -10.337], [1.261, 1.8, -9.414], [-1.258, 5.36, -9.415], [0.0, 6.214, -9.415], [-1.258, 8.924, -9.416], [-2.518, 6.211, -9.415], [-3.776, 5.358, -9.414], [2.518, 2.656, -9.414], [1.26, 5.363, -9.415], [2.521, 6.213, -9.413], [0.003, 9.773, -9.414], [-1.257, 1.797, -9.415], [0.001, 2.65, -9.416], [1.261, 8.007, -8.184], [-0.0, 7.127, -8.185], [-3.773, 8.009, -8.185], [-2.515, 7.124, -8.185], [2.517, 3.565, -8.182], [-2.515, 3.565, -8.184], [0.003, 0.005, -8.185], [3.778, 4.446, -8.184], [-1.257, 4.447, -8.186], [1.258, 4.449, -8.186], [0.002, 3.563, -8.186], [-1.259, 8.011, -8.185], [-2.516, 6.232, -6.923], [-3.773, 5.34, -6.922], [-0.0, 2.67, -6.923], [2.518, 2.671, -6.921], [2.518, 6.231, -6.924], [0.001, 6.233, -6.924], [1.259, 1.78, -6.923], [0.003, 9.792, -6.924], [-1.257, 5.34, -6.925], [1.259, 5.34, -6.922], [-1.257, 8.902, -6.923], [-1.259, 1.778, -6.922], [1.261, 8.01, -5.664], [-1.258, 4.451, -5.665], [2.519, 3.562, -5.662], [0.002, 7.121, -5.664], [0.002, 3.56, -5.664], [-2.516, 7.122, -5.663], [-3.776, 8.011, -5.664], [1.26, 4.451, -5.663], [-2.516, 3.559, -5.664], [3.779, 4.451, -5.663], [-1.257, 8.012, -5.664], [0.002, -0.001, -5.664], [-3.776, 5.342, -4.406], [1.26, 1.78, -4.405], [2.517, 6.229, -4.405], [-0.001, 6.231, -4.405], [2.518, 2.67, -4.404], [-1.259, 5.341, -4.406], [-1.259, 8.902, -4.405], [1.257, 5.341, -4.404], [0.001, 2.669, -4.406], [-1.258, 1.781, -4.404], [-2.516, 6.232, -4.404], [-0.0, 9.791, -4.404], [-2.518, 7.121, -3.147], [1.259, 8.011, -3.147], [2.518, 3.561, -3.147], [-3.777, 8.011, -3.147], [0.0, 3.561, -3.147], [3.777, 4.451, -3.147], [0.0, 7.121, -3.147], [-1.259, 4.451, -3.147], [0.0, 0.0, -3.147], [-1.259, 8.011, -3.147], [-2.518, 3.561, -3.147], [1.259, 4.451, -3.147], [-1.259, 8.902, -1.888], [-2.518, 6.231, -1.888], [3.777, 5.341, -1.888], [2.518, 2.67, -1.888], [1.259, 5.341, -1.888], [0.0, 2.67, -1.888], [-3.777, 5.341, -1.888], [0.0, 6.231, -1.888], [1.259, 1.78, -1.888], [0.0, 9.792, -1.888], [-1.259, 5.341, -1.888], [2.518, 6.231, -1.888], [0.0, 0.0, -0.629], [-1.259, 8.011, -0.629], [0.0, 3.561, -0.629], [3.777, 4.451, -0.629], [-2.518, 3.561, -0.629], [1.259, 4.451, -0.629], [-2.518, 7.121, -0.629], [1.259, 8.011, -0.629], [2.518, 3.561, -0.629], [1.259, 0.89, -0.629], [0.0, 7.121, -0.629], [-1.259, 4.451, -0.629], [1.259, 1.78, 0.629], [0.0, 9.792, 0.629], [1.259, 5.341, 0.629], [0.0, 2.67, 0.629], [-1.259, 5.341, 0.629], [2.518, 6.231, 0.629], [-1.259, 8.902, 0.629], [-2.518, 6.231, 0.629], [-1.259, 1.78, 0.629], [2.518, 2.67, 0.629], [-3.777, 5.341, 0.629], [0.0, 6.231, 0.629], [2.518, 3.561, 1.888], [1.259, 0.89, 1.888], [-2.518, 3.561, 1.888], [1.259, 4.451, 1.888], [0.0, 7.121, 1.888], [-1.259, 4.451, 1.888], [0.0, 0.0, 1.888], [-1.259, 8.011, 1.888], [0.0, 3.561, 1.888], [3.777, 4.451, 1.888], [-2.518, 7.121, 1.888], [1.259, 8.011, 1.888], [-1.259, 1.78, 3.147], [2.518, 2.67, 3.147], [-1.259, 5.341, 3.147], [2.518, 6.231, 3.147], [-3.777, 5.341, 3.147], [0.0, 6.231, 3.147], [1.259, 1.78, 3.147], [0.0, 9.792, 3.147], [1.259, 5.341, 3.147], [0.0, 2.67, 3.147], [-1.259, 8.902, 3.147], [-2.518, 6.231, 3.147], [0.0, 0.0, 4.406], [-0.0, 3.56, 4.408], [2.518, 3.56, 4.407], [0.0, 7.122, 4.406], [-2.517, 7.121, 4.405], [-1.259, 4.451, 4.406], [-2.517, 3.56, 4.407], [3.777, 4.451, 4.407], [1.259, 4.45, 4.405], [-1.259, 8.011, 4.408], [-3.776, 8.011, 4.407], [1.26, 8.01, 4.404], [0.0, 2.671, 5.667], [2.519, 2.671, 5.666], [-0.001, 6.232, 5.664], [0.001, 9.793, 5.665], [-1.258, 1.781, 5.665], [-2.517, 6.232, 5.665], [1.26, 1.781, 5.666], [2.518, 6.23, 5.664], [1.258, 5.34, 5.665], [-3.776, 5.34, 5.664], [-1.258, 5.341, 5.664], [-1.257, 8.903, 5.665], [3.777, 4.447, 6.925], [0.001, 0.004, 6.927], [-0.0, 3.564, 6.929], [-3.775, 8.007, 6.927], [1.26, 4.446, 6.926], [-2.517, 7.123, 6.928], [2.519, 3.562, 6.929], [0.001, 7.125, 6.928], [-1.26, 4.447, 6.925], [1.26, 8.008, 6.928], [-2.517, 3.563, 6.926], [-1.259, 8.007, 6.926], [0.0, 9.771, 8.156], [-1.26, 1.797, 8.157], [-0.001, 2.649, 8.158], [-2.519, 6.212, 8.158], [1.259, 1.799, 8.157], [1.258, 5.359, 8.156], [-1.258, 8.918, 8.158], [-1.259, 5.359, 8.156], [-0.0, 6.213, 8.159], [-3.776, 5.358, 8.159], [2.518, 2.65, 8.159], [2.517, 6.212, 8.156], [-0.001, 3.235, 9.084], [3.778, 4.772, 9.081], [-0.003, 10.356, 9.082], [-2.518, 6.799, 9.082], [1.26, 1.213, 9.083], [1.258, 4.773, 9.08], [-1.259, 8.329, 9.079], [2.521, 6.802, 9.077], [-0.002, 6.802, 9.081], [-1.262, 4.772, 9.079], [2.519, 3.238, 9.081], [1.257, 8.329, 9.082], [-0.758, 10.14, 11.756], [-3.277, 8.356, 11.75], [0.081, 3.611, 11.754], [2.598, 5.388, 11.764], [0.919, 7.764, 11.758], [-1.597, 5.985, 11.761], [-1.183, 8.064, 13.311], [2.177, 3.306, 13.312], [-3.696, 6.284, 13.311], [-0.333, 1.535, 13.312], [-2.016, 3.907, 13.312], [0.499, 5.686, 13.314], [-1.598, 5.984, 15.006], [0.081, 3.61, 15.006], [0.92, 7.765, 14.999], [-3.277, 8.357, 15.008], [2.599, 5.39, 14.999], [-0.758, 10.139, 15.001], [2.184, 3.317, 16.631], [-1.173, 8.064, 16.631], [0.505, 5.691, 16.63], [-0.344, 1.53, 16.631], [-3.701, 6.276, 16.631], [-2.023, 3.904, 16.63], [2.598, 5.391, 18.307], [-0.759, 10.138, 18.307], [0.92, 7.764, 18.308], [0.081, 3.611, 18.294], [-3.276, 8.358, 18.294], [-1.598, 5.984, 18.295], [2.172, 3.308, 19.971], [-1.186, 8.056, 19.971], [0.493, 5.683, 19.971], [-0.332, 1.538, 19.97], [-3.689, 6.287, 19.97], [-2.01, 3.912, 19.971]]}}, {"contact_face": "(001)", "contact_strains_percent": [6.8, 0.7], "area_angstrom2": 53.8, "formula": "C180H24Au30Cu24", "electron_barrier_eV": 4.91, "hole_barrier_eV": 0.39, "interface_energy_J_per_m2": -0.02, "rough_electron_barriers_at_the_semiconductors_upper_and_lower_faces_from_the_field_in_its_middle_eV": [4.97, 4.85], "k_mesh": [6, 2, 1], "largest_force_eV_per_angstrom": 0.231, "relaxation_settled": true, "thickest_mixed_layer_angstrom": 0.0, "contact_atoms": 54, "contact_atoms_over_3.6_angstrom_from_the_semiconductors": 54, "structure_from_the_learned_potential": {"lattice_angstrom": [[2.518, 3.561, 0.0], [-10.071, 7.121, 0.0], [4.872, -1.984, 38.185]], "species": ["Au", "Au", "Au", "Au", "Au", "Au", "Cu", "Cu", "Cu", "Cu", "Cu", "Cu", "Au", "Au", "Au", "Au", "Au", "Au", "H", "H", "H", "H", "H", "H", "H", "H", "H", "H", "H", "H", "C", "C", "C", "C", "C", "C", "C", "C", "C", "C", "C", "C", "C", "C", "C", "C", "C", "C", "C", "C", "C", "C", "C", "C", "C", "C", "C", "C", "C", "C", "C", "C", "C", "C", "C", "C", "C", "C", "C", "C", "C", "C", "C", "C", "C", "C", "C", "C", "C", "C", "C", "C", "C", "C", "C", "C", "C", "C", "C", "C", "C", "C", "C", "C", "C", "C", "C", "C", "C", "C", "C", "C", "C", "C", "C", "C", "C", "C", "C", "C", "C", "C", "C", "C", "C", "C", "C", "C", "C", "C", "C", "C", "C", "C", "C", "C", "C", "C", "C", "C", "C", "C", "C", "C", "C", "C", "C", "C", "C", "C", "C", "C", "C", "C", "C", "C", "C", "C", "C", "C", "C", "C", "C", "C", "C", "C", "C", "C", "C", "C", "C", "C", "C", "C", "C", "C", "C", "C", "C", "C", "C", "C", "C", "C", "C", "C", "C", "C", "C", "C", "C", "C", "C", "C", "C", "C", "C", "C", "C", "C", "C", "C", "C", "C", "C", "C", "C", "C", "C", "C", "C", "C", "C", "C", "C", "C", "C", "C", "C", "C", "H", "H", "H", "H", "H", "H", "H", "H", "H", "H", "H", "H", "Au", "Au", "Au", "Au", "Au", "Au", "Cu", "Cu", "Cu", "Cu", "Cu", "Cu", "Au", "Au", "Au", "Au", "Au", "Au", "Cu", "Cu", "Cu", "Cu", "Cu", "Cu", "Au", "Au", "Au", "Au", "Au", "Au", "Cu", "Cu", "Cu", "Cu", "Cu", "Cu"], "cartesian_positions_angstrom": [[1.569, 3.547, -16.548], [-1.789, 5.918, -16.546], [-1.369, 2.953, -16.547], [-4.726, 5.323, -16.546], [-8.081, 7.699, -16.547], [-5.145, 8.291, -16.548], [0.31, 1.767, -14.882], [-0.109, 4.732, -14.88], [-3.05, 4.137, -14.88], [-6.824, 9.481, -14.883], [-3.473, 7.101, -14.879], [-6.406, 6.508, -14.879], [-1.367, 2.955, -13.312], [1.573, 3.548, -13.312], [-8.082, 7.704, -13.313], [-5.15, 8.292, -13.312], [-1.79, 5.919, -13.313], [-4.73, 5.319, -13.307], [-7.548, 6.796, -10.332], [-6.284, 4.767, -10.326], [-5.022, 6.804, -10.33], [-7.551, 10.372, -10.337], [0.012, 3.252, -10.327], [-3.779, 4.76, -10.337], [-8.809, 8.332, -10.337], [-6.294, 8.328, -10.331], [-2.505, 3.248, -10.323], [-2.509, 6.809, -10.332], [-1.263, 4.759, -10.314], [-1.248, 1.208, -10.325], [-7.548, 6.21, -9.409], [-6.294, 8.922, -9.413], [0.007, 2.655, -9.411], [-6.287, 5.362, -9.41], [1.264, 1.8, -9.415], [-7.551, 9.779, -9.418], [-2.514, 6.214, -9.415], [-1.255, 5.36, -9.4], [-1.251, 1.8, -9.407], [-3.771, 5.356, -9.42], [-2.512, 2.65, -9.408], [-5.026, 6.21, -9.413], [-6.29, 8.01, -8.183], [-8.811, 8.005, -8.188], [-7.549, 7.125, -8.182], [-3.77, 8.005, -8.186], [0.007, 3.56, -8.178], [-5.032, 7.122, -8.185], [0.0, 0.002, -8.183], [-1.253, 4.442, -8.177], [-5.028, 3.559, -8.183], [-2.514, 3.563, -8.182], [-3.772, 4.449, -8.187], [1.261, 4.447, -8.182], [-6.294, 8.901, -6.921], [-5.03, 6.23, -6.925], [-6.289, 5.336, -6.924], [-2.513, 2.668, -6.923], [-1.256, 5.34, -6.922], [-8.81, 8.896, -6.928], [-7.55, 6.229, -6.926], [-2.514, 6.232, -6.921], [-7.554, 9.794, -6.92], [-1.252, 1.777, -6.923], [-3.771, 5.336, -6.922], [0.004, 2.671, -6.918], [-5.033, 7.121, -5.666], [-7.551, 7.119, -5.667], [-5.031, 3.562, -5.663], [-6.294, 8.012, -5.662], [-1.257, 4.452, -5.665], [-3.77, 4.452, -5.662], [-1.256, 0.889, -5.663], [-6.292, 4.451, -5.663], [-2.515, 3.558, -5.665], [0.005, -0.0, -5.662], [-8.81, 8.014, -5.663], [0.001, 3.56, -5.662], [-7.552, 6.234, -4.406], [-2.515, 6.231, -4.404], [-1.256, 5.34, -4.404], [-5.036, 6.232, -4.407], [-6.292, 8.904, -4.404], [-1.257, 1.779, -4.404], [-3.776, 5.343, -4.406], [-7.552, 9.793, -4.405], [-6.295, 5.341, -4.406], [0.0, 2.671, -4.405], [-2.515, 2.67, -4.408], [1.26, 1.782, -4.403], [-7.553, 7.121, -3.147], [-6.294, 8.011, -3.147], [-2.518, 7.121, -3.147], [-3.777, 4.451, -3.147], [-5.036, 7.121, -3.147], [-3.777, 8.011, -3.147], [-2.518, 3.561, -3.147], [-1.259, 4.451, -3.147], [-7.553, 10.682, -3.147], [-8.812, 8.011, -3.147], [0.0, 3.561, -3.147], [-1.259, 0.89, -3.147], [-6.294, 8.902, -1.888], [-7.553, 6.231, -1.888], [-3.777, 5.341, -1.888], [-2.518, 6.231, -1.888], [-6.294, 5.341, -1.888], [-5.036, 6.231, -1.888], [-1.259, 5.341, -1.888], [-2.518, 2.67, -1.888], [-8.812, 8.902, -1.888], [-7.553, 9.792, -1.888], [-1.259, 1.78, -1.888], [0.0, 2.67, -1.888], [-7.553, 7.121, -0.629], [-6.294, 8.011, -0.629], [-2.518, 7.121, -0.629], [-3.777, 4.451, -0.629], [-5.036, 7.121, -0.629], [-3.777, 8.011, -0.629], [-2.518, 3.561, -0.629], [-1.259, 4.451, -0.629], [-7.553, 10.682, -0.629], [-8.812, 8.011, -0.629], [0.0, 3.561, -0.629], [1.259, 4.451, -0.629], [-6.294, 8.902, 0.629], [-7.553, 6.231, 0.629], [-3.777, 5.341, 0.629], [-2.518, 6.231, 0.629], [-6.294, 5.341, 0.629], [-5.036, 6.231, 0.629], [-1.259, 5.341, 0.629], [-2.518, 2.67, 0.629], [-8.812, 8.902, 0.629], [-7.553, 9.792, 0.629], [-1.259, 1.78, 0.629], [0.0, 2.67, 0.629], [-7.553, 7.121, 1.888], [-6.294, 8.011, 1.888], [-2.518, 7.121, 1.888], [-3.777, 4.451, 1.888], [-5.036, 7.121, 1.888], [-3.777, 8.011, 1.888], [-2.518, 3.561, 1.888], [-1.259, 4.451, 1.888], [-7.553, 10.682, 1.888], [-8.812, 8.011, 1.888], [0.0, 3.561, 1.888], [1.259, 4.451, 1.888], [-6.294, 8.902, 3.147], [-7.553, 6.231, 3.147], [-3.777, 5.341, 3.147], [-2.518, 6.231, 3.147], [-6.294, 5.341, 3.147], [-5.036, 6.231, 3.147], [-1.259, 5.341, 3.147], [-2.518, 2.67, 3.147], [-8.812, 8.902, 3.147], [-7.553, 9.792, 3.147], [-1.259, 1.78, 3.147], [0.0, 2.67, 3.147], [0.001, 3.561, 4.404], [0.001, 0.0, 4.404], [-5.033, 7.122, 4.407], [-7.55, 7.122, 4.405], [-5.035, 3.561, 4.406], [1.26, 4.451, 4.406], [-6.292, 8.013, 4.407], [-1.257, 4.452, 4.405], [-2.516, 3.562, 4.405], [-8.811, 8.009, 4.404], [-3.775, 8.013, 4.405], [-3.776, 4.451, 4.404], [-7.55, 9.793, 5.661], [0.003, 2.671, 5.662], [1.263, 1.779, 5.661], [-1.255, 5.344, 5.662], [-1.256, 1.78, 5.661], [-6.291, 8.902, 5.665], [-6.293, 5.34, 5.663], [-2.516, 6.232, 5.664], [-2.512, 2.672, 5.663], [-5.035, 6.23, 5.663], [-7.55, 6.232, 5.662], [-3.776, 5.341, 5.662], [0.003, 3.566, 6.921], [0.003, 0.004, 6.92], [-8.81, 8.009, 6.919], [-7.552, 7.124, 6.92], [-2.514, 3.566, 6.921], [-6.29, 4.449, 6.922], [-5.032, 7.125, 6.92], [-1.256, 4.452, 6.92], [-6.292, 8.007, 6.921], [-3.775, 4.448, 6.92], [-5.034, 3.563, 6.922], [-1.255, 0.891, 6.921], [-7.547, 6.212, 8.146], [-7.55, 9.772, 8.146], [1.265, 1.799, 8.147], [0.007, 2.65, 8.145], [-5.03, 6.213, 8.148], [-6.287, 5.365, 8.147], [-1.254, 1.803, 8.148], [-1.255, 5.364, 8.147], [-2.514, 2.651, 8.145], [-6.289, 8.925, 8.144], [-2.516, 6.213, 8.148], [-3.773, 5.361, 8.149], [-7.553, 10.369, 9.064], [-7.551, 6.804, 9.066], [-2.522, 6.804, 9.068], [-6.287, 4.768, 9.065], [-6.289, 8.334, 9.065], [-8.802, 8.326, 9.065], [0.009, 3.244, 9.065], [-3.77, 4.765, 9.066], [-5.032, 6.801, 9.07], [-2.513, 3.251, 9.061], [-1.253, 4.768, 9.064], [-1.25, 1.21, 9.067], [-6.152, 5.113, 11.863], [-2.784, 2.762, 11.87], [0.148, 3.342, 11.874], [-6.566, 8.097, 11.877], [-3.21, 5.716, 11.877], [-9.503, 7.499, 11.892], [-4.894, 6.896, 13.443], [-4.471, 3.935, 13.443], [-1.524, 4.536, 13.445], [-7.816, 6.308, 13.447], [-1.117, 1.564, 13.45], [-8.246, 9.278, 13.452], [-3.21, 5.716, 15.112], [-9.502, 7.496, 15.113], [-6.563, 8.089, 15.113], [-6.145, 5.118, 15.112], [-2.791, 2.754, 15.113], [0.146, 3.343, 15.114], [-4.889, 6.9, 16.747], [-4.47, 3.935, 16.748], [-8.245, 9.276, 16.744], [-7.824, 6.309, 16.745], [-1.532, 4.531, 16.746], [-1.113, 1.561, 16.744], [-6.148, 5.122, 18.377], [-3.21, 5.715, 18.378], [-9.504, 7.495, 18.374], [-6.566, 8.089, 18.375], [-2.789, 2.748, 18.376], [0.147, 3.34, 18.374], [-4.89, 6.902, 20.006], [-4.469, 3.934, 20.006], [-8.247, 9.275, 20.004], [-7.828, 6.31, 20.005], [-1.532, 4.527, 20.005], [-1.113, 1.558, 20.005]]}, "structure_relaxed_in_r2scan": {"lattice_angstrom": [[2.518, 3.561, 0.0], [-10.071, 7.121, 0.0], [4.892, -1.969, 37.859]], "species": ["Au", "Au", "Au", "Au", "Au", "Au", "Cu", "Cu", "Cu", "Cu", "Cu", "Cu", "Au", "Au", "Au", "Au", "Au", "Au", "H", "H", "H", "H", "H", "H", "H", "H", "H", "H", "H", "H", "C", "C", "C", "C", "C", "C", "C", "C", "C", "C", "C", "C", "C", "C", "C", "C", "C", "C", "C", "C", "C", "C", "C", "C", "C", "C", "C", "C", "C", "C", "C", "C", "C", "C", "C", "C", "C", "C", "C", "C", "C", "C", "C", "C", "C", "C", "C", "C", "C", "C", "C", "C", "C", "C", "C", "C", "C", "C", "C", "C", "C", "C", "C", "C", "C", "C", "C", "C", "C", "C", "C", "C", "C", "C", "C", "C", "C", "C", "C", "C", "C", "C", "C", "C", "C", "C", "C", "C", "C", "C", "C", "C", "C", "C", "C", "C", "C", "C", "C", "C", "C", "C", "C", "C", "C", "C", "C", "C", "C", "C", "C", "C", "C", "C", "C", "C", "C", "C", "C", "C", "C", "C", "C", "C", "C", "C", "C", "C", "C", "C", "C", "C", "C", "C", "C", "C", "C", "C", "C", "C", "C", "C", "C", "C", "C", "C", "C", "C", "C", "C", "C", "C", "C", "C", "C", "C", "C", "C", "C", "C", "C", "C", "C", "C", "C", "C", "C", "C", "C", "C", "C", "C", "C", "C", "C", "C", "C", "C", "C", "C", "H", "H", "H", "H", "H", "H", "H", "H", "H", "H", "H", "H", "Au", "Au", "Au", "Au", "Au", "Au", "Cu", "Cu", "Cu", "Cu", "Cu", "Cu", "Au", "Au", "Au", "Au", "Au", "Au", "Cu", "Cu", "Cu", "Cu", "Cu", "Cu", "Au", "Au", "Au", "Au", "Au", "Au", "Cu", "Cu", "Cu", "Cu", "Cu", "Cu"], "cartesian_positions_angstrom": [[1.551, 3.529, -16.331], [-1.806, 5.902, -16.337], [-1.384, 2.935, -16.334], [-4.748, 5.308, -16.337], [-8.106, 7.68, -16.331], [-5.171, 8.273, -16.334], [0.292, 1.754, -14.66], [-0.125, 4.719, -14.665], [-3.065, 4.123, -14.671], [-6.849, 9.46, -14.661], [-3.488, 7.085, -14.672], [-6.431, 6.485, -14.667], [-1.388, 2.944, -13.099], [1.551, 3.536, -13.094], [-8.105, 7.676, -13.101], [-5.172, 8.26, -13.106], [-1.808, 5.905, -13.106], [-4.747, 5.301, -13.106], [-7.546, 6.801, -10.343], [-6.295, 4.766, -10.347], [-5.04, 6.804, -10.346], [-7.548, 10.356, -10.347], [0.001, 3.232, -10.34], [-3.775, 4.767, -10.342], [-8.81, 8.331, -10.341], [-6.283, 8.328, -10.346], [-2.518, 3.246, -10.339], [-2.521, 6.803, -10.346], [-1.252, 4.776, -10.343], [-1.263, 1.214, -10.335], [-7.549, 6.211, -9.422], [-6.288, 8.921, -9.426], [0.006, 2.645, -9.416], [-6.292, 5.357, -9.426], [1.266, 1.798, -9.419], [-7.548, 9.771, -9.422], [-2.521, 6.214, -9.424], [-1.26, 5.361, -9.42], [-1.26, 1.802, -9.413], [-3.777, 5.358, -9.421], [-2.52, 2.655, -9.417], [-5.036, 6.214, -9.425], [-6.292, 8.008, -8.196], [-8.809, 8.004, -8.19], [-7.549, 7.123, -8.193], [-3.775, 8.006, -8.196], [0.003, 3.562, -8.188], [-5.034, 7.121, -8.194], [0.002, 0.003, -8.192], [-1.256, 4.448, -8.189], [-5.033, 3.563, -8.191], [-2.518, 3.566, -8.189], [-3.777, 4.448, -8.189], [1.262, 4.45, -8.19], [-6.293, 8.901, -6.931], [-5.035, 6.231, -6.93], [-6.293, 5.338, -6.933], [-2.519, 2.672, -6.926], [-1.259, 5.34, -6.926], [-8.809, 8.898, -6.928], [-7.551, 6.231, -6.93], [-2.517, 6.233, -6.926], [-7.552, 9.793, -6.928], [-1.259, 1.781, -6.927], [-3.776, 5.342, -6.928], [0.003, 2.668, -6.925], [-5.035, 7.12, -5.67], [-7.553, 7.121, -5.671], [-5.033, 3.56, -5.666], [-6.294, 8.011, -5.67], [-1.258, 4.451, -5.666], [-3.778, 4.454, -5.667], [-1.257, 0.892, -5.669], [-6.293, 4.45, -5.671], [-2.519, 3.563, -5.666], [0.001, 0.001, -5.667], [-8.811, 8.009, -5.667], [0.003, 3.562, -5.666], [-7.552, 6.232, -4.409], [-2.518, 6.231, -4.406], [-1.26, 5.34, -4.405], [-5.032, 6.231, -4.409], [-6.294, 8.903, -4.409], [-1.259, 1.779, -4.407], [-3.775, 5.34, -4.406], [-7.553, 9.793, -4.407], [-6.292, 5.341, -4.409], [0.002, 2.67, -4.407], [-2.519, 2.672, -4.407], [1.261, 1.779, -4.408], [-7.553, 7.121, -3.147], [-6.294, 8.011, -3.147], [-2.518, 7.121, -3.147], [-3.777, 4.451, -3.147], [-5.036, 7.121, -3.147], [-3.777, 8.011, -3.147], [-2.518, 3.561, -3.147], [-1.259, 4.451, -3.147], [-7.553, 10.682, -3.147], [-8.812, 8.011, -3.147], [0.0, 3.561, -3.147], [-1.259, 0.89, -3.147], [-6.294, 8.902, -1.888], [-7.553, 6.231, -1.888], [-3.777, 5.341, -1.888], [-2.518, 6.231, -1.888], [-6.294, 5.341, -1.888], [-5.036, 6.231, -1.888], [-1.259, 5.341, -1.888], [-2.518, 2.67, -1.888], [-8.812, 8.902, -1.888], [-7.553, 9.792, -1.888], [-1.259, 1.78, -1.888], [0.0, 2.67, -1.888], [-7.553, 7.121, -0.629], [-6.294, 8.011, -0.629], [-2.518, 7.121, -0.629], [-3.777, 4.451, -0.629], [-5.036, 7.121, -0.629], [-3.777, 8.011, -0.629], [-2.518, 3.561, -0.629], [-1.259, 4.451, -0.629], [-7.553, 10.682, -0.629], [-8.812, 8.011, -0.629], [0.0, 3.561, -0.629], [1.259, 4.451, -0.629], [-6.294, 8.902, 0.629], [-7.553, 6.231, 0.629], [-3.777, 5.341, 0.629], [-2.518, 6.231, 0.629], [-6.294, 5.341, 0.629], [-5.036, 6.231, 0.629], [-1.259, 5.341, 0.629], [-2.518, 2.67, 0.629], [-8.812, 8.902, 0.629], [-7.553, 9.792, 0.629], [-1.259, 1.78, 0.629], [0.0, 2.67, 0.629], [-7.553, 7.121, 1.888], [-6.294, 8.011, 1.888], [-2.518, 7.121, 1.888], [-3.777, 4.451, 1.888], [-5.036, 7.121, 1.888], [-3.777, 8.011, 1.888], [-2.518, 3.561, 1.888], [-1.259, 4.451, 1.888], [-7.553, 10.682, 1.888], [-8.812, 8.011, 1.888], [0.0, 3.561, 1.888], [1.259, 4.451, 1.888], [-6.294, 8.902, 3.147], [-7.553, 6.231, 3.147], [-3.777, 5.341, 3.147], [-2.518, 6.231, 3.147], [-6.294, 5.341, 3.147], [-5.036, 6.231, 3.147], [-1.259, 5.341, 3.147], [-2.518, 2.67, 3.147], [-8.812, 8.902, 3.147], [-7.553, 9.792, 3.147], [-1.259, 1.78, 3.147], [0.0, 2.67, 3.147], [0.001, 3.562, 4.406], [0.001, 0.001, 4.406], [-5.035, 7.121, 4.407], [-7.554, 7.122, 4.405], [-5.034, 3.562, 4.406], [1.26, 4.45, 4.406], [-6.294, 8.009, 4.405], [-1.258, 4.451, 4.406], [-2.518, 3.562, 4.407], [-8.812, 8.011, 4.406], [-3.777, 8.01, 4.406], [-3.777, 4.451, 4.407], [-7.554, 9.792, 5.663], [-0.0, 2.67, 5.665], [1.259, 1.78, 5.665], [-1.26, 5.34, 5.666], [-1.26, 1.778, 5.664], [-6.294, 8.901, 5.664], [-6.294, 5.341, 5.665], [-2.518, 6.233, 5.665], [-2.518, 2.671, 5.667], [-5.035, 6.232, 5.665], [-7.554, 6.232, 5.664], [-3.777, 5.34, 5.666], [0.001, 3.564, 6.928], [0.002, 0.003, 6.927], [-8.81, 8.008, 6.927], [-7.551, 7.125, 6.927], [-2.515, 3.565, 6.93], [-6.293, 4.447, 6.928], [-5.033, 7.124, 6.928], [-1.257, 4.449, 6.93], [-6.292, 8.008, 6.927], [-3.775, 4.447, 6.929], [-5.034, 3.564, 6.928], [-1.257, 0.886, 6.926], [-7.554, 6.212, 8.157], [-7.552, 9.773, 8.157], [1.26, 1.8, 8.155], [-0.001, 2.648, 8.155], [-5.036, 6.212, 8.157], [-6.296, 5.36, 8.156], [-1.26, 1.798, 8.156], [-1.26, 5.36, 8.159], [-2.518, 2.649, 8.158], [-6.294, 8.921, 8.156], [-2.518, 6.213, 8.159], [-3.777, 5.362, 8.157], [-7.55, 10.361, 9.08], [-7.555, 6.801, 9.079], [-2.517, 6.804, 9.079], [-6.297, 4.77, 9.08], [-6.295, 8.332, 9.082], [-8.814, 8.331, 9.076], [-0.002, 3.238, 9.08], [-3.779, 4.773, 9.079], [-5.034, 6.804, 9.075], [-2.518, 3.241, 9.081], [-1.261, 4.768, 9.077], [-1.259, 1.211, 9.078], [-6.155, 5.103, 11.795], [-2.786, 2.758, 11.798], [0.149, 3.351, 11.786], [-6.571, 8.075, 11.784], [-3.213, 5.709, 11.803], [-9.506, 7.494, 11.781], [-4.901, 6.89, 13.358], [-4.472, 3.929, 13.364], [-1.523, 4.533, 13.36], [-7.833, 6.302, 13.35], [-1.106, 1.564, 13.352], [-8.246, 9.274, 13.346], [-3.213, 5.711, 15.026], [-9.504, 7.494, 15.021], [-6.574, 8.087, 15.022], [-6.157, 5.116, 15.024], [-2.784, 2.747, 15.026], [0.153, 3.34, 15.023], [-4.896, 6.897, 16.638], [-4.472, 3.93, 16.637], [-8.245, 9.274, 16.644], [-7.83, 6.307, 16.642], [-1.528, 4.527, 16.639], [-1.108, 1.559, 16.642], [-6.15, 5.117, 18.274], [-3.213, 5.711, 18.272], [-9.504, 7.494, 18.28], [-6.567, 8.086, 18.277], [-2.792, 2.746, 18.274], [0.146, 3.34, 18.278], [-4.888, 6.898, 19.909], [-4.473, 3.93, 19.909], [-8.245, 9.274, 19.912], [-7.823, 6.306, 19.911], [-1.537, 4.526, 19.91], [-1.115, 1.56, 19.911]]}}, {"contact_face": "(101)", "contact_strains_percent": [6.8, -3.7], "area_angstrom2": 26.9, "formula": "C96H12Au14Cu14", "electron_barrier_eV": 4.87, "hole_barrier_eV": 0.43, "interface_energy_J_per_m2": 0.18, "k_mesh": [6, 4, 1], "largest_force_eV_per_angstrom": 0.225, "relaxation_settled": true, "thickest_mixed_layer_angstrom": 0.0, "contact_atoms": 28, "contact_atoms_over_3.6_angstrom_from_the_semiconductors": 28, "structure_from_the_learned_potential": {"lattice_angstrom": [[2.518, 3.561, 0.0], [-5.035, 3.561, 0.0], [2.723, 0.362, 39.559]], "species": ["Au", "Au", "Cu", "Cu", "Cu", "Cu", "Au", "Au", "H", "H", "H", "H", "H", "H", "C", "C", "C", "C", "C", "C", "C", "C", "C", "C", "C", "C", "C", "C", "C", "C", "C", "C", "C", "C", "C", "C", "C", "C", "C", "C", "C", "C", "C", "C", "C", "C", "C", "C", "C", "C", "C", "C", "C", "C", "C", "C", "C", "C", "C", "C", "C", "C", "C", "C", "C", "C", "C", "C", "C", "C", "C", "C", "C", "C", "C", "C", "C", "C", "C", "C", "C", "C", "C", "C", "C", "C", "C", "C", "C", "C", "C", "C", "C", "C", "C", "C", "C", "C", "C", "C", "C", "C", "C", "C", "C", "C", "C", "C", "C", "C", "H", "H", "H", "H", "H", "H", "Au", "Au", "Cu", "Cu", "Cu", "Cu", "Au", "Au", "Au", "Au", "Cu", "Cu", "Au", "Au", "Cu", "Cu", "Au", "Au", "Cu", "Cu"], "cartesian_positions_angstrom": [[-0.609, 3.12, -15.44], [-3.128, 4.902, -15.439], [-3.126, 2.233, -15.326], [-0.61, 0.453, -15.325], [-1.874, 4.005, -13.294], [0.643, 2.224, -13.286], [-1.871, 6.676, -13.175], [0.643, 4.897, -13.172], [-3.767, 4.766, -10.329], [-1.246, 4.77, -10.329], [-2.511, 6.816, -10.324], [-1.251, 1.208, -10.329], [-0.003, 3.254, -10.327], [-2.517, 3.244, -10.331], [1.264, 1.802, -9.412], [-2.513, 6.217, -9.409], [0.007, 2.654, -9.413], [-1.256, 5.359, -9.407], [-1.252, 1.802, -9.412], [-2.514, 2.653, -9.41], [-3.771, 4.447, -8.18], [0.005, 3.568, -8.181], [-5.034, 3.568, -8.181], [-2.514, 3.564, -8.178], [-1.257, 0.895, -8.181], [-1.257, 4.447, -8.179], [1.261, 1.785, -6.922], [0.002, 2.673, -6.921], [-2.516, 2.673, -6.919], [-1.257, 1.783, -6.92], [-1.256, 5.341, -6.92], [-2.514, 6.235, -6.922], [-3.778, 4.454, -5.666], [0.002, 3.56, -5.662], [-2.519, 3.563, -5.664], [-1.258, 4.452, -5.664], [1.262, 4.452, -5.666], [0.002, -0.001, -5.664], [-2.517, 2.672, -4.408], [1.258, 1.781, -4.407], [-2.519, 6.233, -4.407], [-0.002, 2.67, -4.405], [-1.26, 1.778, -4.406], [-1.259, 5.342, -4.408], [-2.518, 3.561, -3.147], [-1.259, 4.451, -3.147], [-2.518, 7.121, -3.147], [-3.777, 4.451, -3.147], [0.0, 3.561, -3.147], [-1.259, 0.89, -3.147], [-1.259, 5.341, -1.888], [-2.518, 2.67, -1.888], [-3.777, 5.341, -1.888], [-2.518, 6.231, -1.888], [-1.259, 1.78, -1.888], [0.0, 2.67, -1.888], [-2.518, 3.561, -0.629], [-1.259, 4.451, -0.629], [-2.518, 7.121, -0.629], [-3.777, 4.451, -0.629], [0.0, 3.561, -0.629], [1.259, 4.451, -0.629], [-1.259, 5.341, 0.629], [-2.518, 2.67, 0.629], [-3.777, 5.341, 0.629], [-2.518, 6.231, 0.629], [-1.259, 1.78, 0.629], [0.0, 2.67, 0.629], [-2.518, 3.561, 1.888], [-1.259, 4.451, 1.888], [-2.518, 7.121, 1.888], [-3.777, 4.451, 1.888], [0.0, 3.561, 1.888], [1.259, 4.451, 1.888], [-1.259, 5.341, 3.147], [-2.518, 2.67, 3.147], [-3.777, 5.341, 3.147], [-2.518, 6.231, 3.147], [-1.259, 1.78, 3.147], [0.0, 2.67, 3.147], [-3.777, 4.455, 4.404], [-0.001, 3.56, 4.406], [-2.518, 3.562, 4.405], [0.0, 0.002, 4.406], [-1.258, 4.455, 4.405], [1.258, 4.452, 4.407], [-3.772, 5.341, 5.663], [-2.513, 6.234, 5.661], [-1.255, 1.781, 5.66], [-2.512, 2.674, 5.664], [-1.254, 5.343, 5.661], [0.002, 2.673, 5.665], [0.005, 3.565, 6.92], [-2.512, 3.563, 6.92], [-5.029, 3.565, 6.916], [-1.254, 4.457, 6.918], [-3.769, 4.454, 6.916], [-1.254, 0.895, 6.915], [-2.513, 2.67, 8.177], [0.006, 2.669, 8.176], [-2.514, 6.226, 8.175], [-1.254, 5.345, 8.178], [1.263, 1.782, 8.175], [-1.255, 1.787, 8.176], [-1.249, 4.434, 9.406], [-3.77, 4.432, 9.404], [-2.509, 3.582, 9.406], [0.006, 0.018, 9.403], [1.266, 4.437, 9.407], [0.008, 3.578, 9.407], [-3.77, 5.026, 10.324], [-1.252, 5.02, 10.33], [-2.512, 2.989, 10.325], [-2.509, 6.542, 10.32], [0.013, 2.985, 10.328], [-1.252, 1.468, 10.327], [-1.937, 3.095, 13.295], [0.579, 1.318, 13.297], [0.582, 3.99, 13.408], [-1.935, 5.77, 13.411], [-3.214, 3.962, 15.446], [-0.697, 2.182, 15.447], [-0.694, 4.854, 15.559], [1.824, 3.075, 15.558], [0.594, 1.336, 17.648], [-1.923, 3.116, 17.648], [0.59, 4.001, 17.7], [-1.928, 5.782, 17.699], [1.969, 3.279, 19.839], [-0.548, 5.059, 19.839], [-0.55, 2.389, 19.84], [-3.067, 4.169, 19.839], [0.824, 1.659, 22.03], [-1.694, 3.44, 22.03], [0.826, 4.334, 21.981], [-1.691, 6.114, 21.98]]}, "structure_relaxed_in_r2scan": {"lattice_angstrom": [[2.518, 3.561, 0.0], [-5.035, 3.561, 0.0], [2.81, 0.492, 39.565]], "species": ["Au", "Au", "Cu", "Cu", "Cu", "Cu", "Au", "Au", "H", "H", "H", "H", "H", "H", "C", "C", "C", "C", "C", "C", "C", "C", "C", "C", "C", "C", "C", "C", "C", "C", "C", "C", "C", "C", "C", "C", "C", "C", "C", "C", "C", "C", "C", "C", "C", "C", "C", "C", "C", "C", "C", "C", "C", "C", "C", "C", "C", "C", "C", "C", "C", "C", "C", "C", "C", "C", "C", "C", "C", "C", "C", "C", "C", "C", "C", "C", "C", "C", "C", "C", "C", "C", "C", "C", "C", "C", "C", "C", "C", "C", "C", "C", "C", "C", "C", "C", "C", "C", "C", "C", "C", "C", "C", "C", "C", "C", "C", "C", "C", "C", "H", "H", "H", "H", "H", "H", "Au", "Au", "Cu", "Cu", "Cu", "Cu", "Au", "Au", "Au", "Au", "Cu", "Cu", "Au", "Au", "Cu", "Cu", "Au", "Au", "Cu", "Cu"], "cartesian_positions_angstrom": [[-0.593, 3.139, -15.469], [-3.109, 4.919, -15.469], [-3.105, 2.256, -15.263], [-0.587, 0.476, -15.266], [-1.867, 4.006, -13.287], [0.651, 2.226, -13.291], [-1.864, 6.683, -13.102], [0.654, 4.9, -13.103], [-3.784, 4.767, -10.341], [-1.254, 4.776, -10.336], [-2.525, 6.802, -10.329], [-1.26, 1.207, -10.333], [-0.006, 3.241, -10.339], [-2.524, 3.233, -10.336], [1.252, 1.796, -9.42], [-2.523, 6.21, -9.408], [-0.005, 2.652, -9.417], [-1.262, 5.36, -9.412], [-1.263, 1.797, -9.412], [-2.521, 2.65, -9.412], [-3.781, 4.45, -8.182], [-0.004, 3.563, -8.184], [-5.039, 3.563, -8.18], [-2.522, 3.564, -8.183], [-1.261, 0.886, -8.181], [-1.262, 4.448, -8.181], [1.256, 1.778, -6.917], [-0.001, 2.67, -6.922], [-2.519, 2.67, -6.921], [-1.26, 1.781, -6.92], [-1.26, 5.341, -6.92], [-2.52, 6.228, -6.919], [-3.778, 4.447, -5.66], [-0.0, 3.559, -5.662], [-2.519, 3.56, -5.664], [-1.259, 4.448, -5.664], [1.256, 4.449, -5.663], [-0.003, 0.0, -5.662], [-2.52, 2.67, -4.406], [1.257, 1.782, -4.405], [-2.519, 6.229, -4.404], [-0.003, 2.668, -4.404], [-1.262, 1.78, -4.406], [-1.26, 5.34, -4.406], [-2.518, 3.561, -3.147], [-1.259, 4.451, -3.147], [-2.518, 7.121, -3.147], [-3.777, 4.451, -3.147], [0.0, 3.561, -3.147], [-1.259, 0.89, -3.147], [-1.259, 5.341, -1.888], [-2.518, 2.67, -1.888], [-3.777, 5.341, -1.888], [-2.518, 6.231, -1.888], [-1.259, 1.78, -1.888], [0.0, 2.67, -1.888], [-2.518, 3.561, -0.629], [-1.259, 4.451, -0.629], [-2.518, 7.121, -0.629], [-3.777, 4.451, -0.629], [0.0, 3.561, -0.629], [1.259, 4.451, -0.629], [-1.259, 5.341, 0.629], [-2.518, 2.67, 0.629], [-3.777, 5.341, 0.629], [-2.518, 6.231, 0.629], [-1.259, 1.78, 0.629], [0.0, 2.67, 0.629], [-2.518, 3.561, 1.888], [-1.259, 4.451, 1.888], [-2.518, 7.121, 1.888], [-3.777, 4.451, 1.888], [0.0, 3.561, 1.888], [1.259, 4.451, 1.888], [-1.259, 5.341, 3.147], [-2.518, 2.67, 3.147], [-3.777, 5.341, 3.147], [-2.518, 6.231, 3.147], [-1.259, 1.78, 3.147], [0.0, 2.67, 3.147], [-3.778, 4.45, 4.407], [-0.001, 3.559, 4.407], [-2.518, 3.562, 4.409], [-0.003, 0.002, 4.404], [-1.258, 4.451, 4.408], [1.256, 4.451, 4.406], [-3.779, 5.341, 5.664], [-2.52, 6.231, 5.664], [-1.261, 1.782, 5.664], [-2.521, 2.668, 5.664], [-1.261, 5.342, 5.668], [-0.001, 2.67, 5.666], [0.0, 3.562, 6.923], [-2.52, 3.56, 6.921], [-5.04, 3.561, 6.923], [-1.261, 4.448, 6.923], [-3.78, 4.449, 6.923], [-1.26, 0.893, 6.924], [-2.522, 2.665, 8.184], [-0.002, 2.671, 8.187], [-2.52, 6.229, 8.185], [-1.265, 5.342, 8.185], [1.256, 1.784, 8.184], [-1.26, 1.784, 8.186], [-1.262, 4.433, 9.418], [-3.778, 4.434, 9.416], [-2.521, 3.578, 9.415], [-0.003, 0.02, 9.417], [1.255, 4.433, 9.419], [-0.003, 3.579, 9.419], [-3.782, 5.02, 10.34], [-1.267, 5.024, 10.338], [-2.52, 2.992, 10.339], [-2.524, 6.548, 10.336], [-0.002, 2.991, 10.34], [-1.256, 1.459, 10.341], [-1.952, 3.075, 13.14], [0.567, 1.298, 13.142], [0.573, 3.975, 13.338], [-1.946, 5.756, 13.335], [-3.274, 3.876, 15.304], [-0.757, 2.096, 15.304], [-0.753, 4.772, 15.517], [1.766, 2.991, 15.518], [0.533, 1.249, 17.561], [-1.985, 3.029, 17.562], [0.526, 3.91, 17.681], [-1.991, 5.69, 17.681], [1.977, 3.29, 19.806], [-0.541, 5.071, 19.806], [-0.542, 2.399, 19.806], [-3.06, 4.18, 19.806], [0.908, 1.779, 22.049], [-1.609, 3.559, 22.048], [0.912, 4.454, 21.933], [-1.606, 6.234, 21.934]]}}], "notes_on_the_results": {"notes": ["at hole barriers under 0.59 eV the Fermi level is inside r²SCAN's own valence band, whose holes may hold the barrier up"]}, "run_times": ["structure search with the learned potential PET-MAD, 3 runs (136 to 258 atoms): 1,121 to 1,948 s each on 16 vCPUs (AMD EPYC).", "r²SCAN relaxation in our DFT code, 3 runs (136 to 258 atoms): 164 to 840 s each on 16 vCPUs (AMD EPYC).", "r²SCAN single point in our DFT code, 3 runs (136 to 258 atoms): 221 to 1,312 s each on 16 vCPUs (AMD EPYC, Intel Xeon)."]}